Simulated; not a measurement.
{"formula": "Tl2Te3", "space_group": "Cc", "property": "the band gap in LAK, TASK, mTASK or HLE17, semilocal stand-ins for a hybrid", "method": {"name": "a meta-GGA made for gaps, starting from the crystal as relaxed in r²SCAN+rVV10", "program": "VASP 6.6.1", "settings": {"functional": "LAK"}, "run_in": "LAK", "in_general": "Each meta-GGA is self-consistent on the ground state's structure and magnetic order, without spin–orbit coupling. In our tests against measured gaps, mean errors for s–p semiconductors and wide-gap insulators were: TASK +0.1 and −0.5 eV, mTASK +0.4 and +0.5, LAK −0.2 and −2.4, HLE17 −0.3 and −1.7, and r²SCAN −0.6 and −2.5. All were low for oxides with empty d shells, and TASK averaged −0.7 in oxides and fluorides. VASP gives the levels, and our own scripts find the band edges. Any check in GPAW calls Libxc through a wrapper of our own for LAK and HLE17, and makes some of its PAW files afresh."}, "values": {"band_gap_in_LAK_in_eV": 0.6, "excess_of_the_least_direct_gap_over_the_band_gap_in_LAK_in_eV": 0.39}, "structure": {"cell": {"a": 12.005, "b": 6.732, "c": 10.298, "beta": 123}, "sites": [["Tl", "4a", 0, 0.0127, 0], ["Tl", "4a", 0.0747, 0.4112, 0.7403], ["Te", "4a", 0.266, 0.2326, 0.5206], ["Te", "4a", 0.2852, 0.3537, 0.1375], ["Te", "4a", 0.3308, 0.0511, 0.8013]], "relaxed_in": "r²SCAN+rVV10", "starting_structure": "a calculated one from the Materials Project"}, "notes_on_the_results": {"notes": ["Band gap in LAK, by VASP, on the structure that r²SCAN+rVV10 gave: 0.60 eV, indirect, from a point near k = (0.42, 0, −0.58) to a point near k = (0, 0.43, 0). The least direct gap is 0.99 eV, at a point near k = (0.15, 0.54, −0.01). Here k is in the reciprocal axes of the conventional cell.", "Band gap in r²SCAN+rVV10 itself, by our DFT code in the ground state: 0.51 eV, indirect, from a point near k = (0.42, 0, −0.56) to a point near k = (0, 0.44, 0)."]}, "run_times": {"this_calculation": ["VASP, LAK ground state and band-edge search (10 atoms, 60 k-points): 7.8 min on 16 vCPUs (Intel Xeon)."]}}